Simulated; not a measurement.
{"pair": "Na–Ag", "atomic_numbers": [11, 47], "series": ["Short-range repulsion between Na and another atom", "Short-range repulsion between Ag and another atom"], "about": "The energy of two neutral atoms as they're pushed together, over that of the separate atoms in the same method. It sets how an ion scatters and slows in plasma etching, sputtering and implantation. Each value is that of the lowest electronic state found with the nuclei at rest. A real collision can be too fast to stay in that state, and can eject electrons, and in a solid the neighbours change the last few eV.", "method": "All-electron calculations in PySCF, spin-unrestricted, with scalar relativity (spin-free X2C), Gaussian nuclei, density fitting and no spin–orbit coupling. The basis is Dyall's uncontracted all-electron triple-zeta one, to which we added even-tempered diffuse functions, and d and f functions in its gaps. It has no counterpoise correction. Of the functionals, r²SCAN is the main one, and only ωB97M-V has a term for dispersion.", "search": "At each distance r²SCAN searched the spins and the numbers of filled σ, π, δ and φ orbitals, in the like double-zeta basis, with real orbitals and the symmetry C2v. It moved one electron at a time, tried the neighbouring distances' configurations and orbitals, and tried opposite spins on the two atoms. The other methods ranked up to twelve of its configurations within 2 eV of its lowest, in that basis. Its own lowest few and each of theirs were then run in the triple-zeta basis, where each method gives its lowest. They all start from r²SCAN's orbitals, so they can miss a state that it puts higher or lacks, as where Hartree–Fock would part the two spins further, or slide into another of the same symmetry. No solution's stability was tested, so one may be a saddle point, and too high. For each free atom, up to eight within 2 eV were run in every method. A d-block atom was also run from every high-spin filling of its s and d orbitals, and of their hybrids. Under about 100 eV, Hartree–Fock then made a like search of its own for the pair, and gives the lower of its two results. MP2 and CCSD(T) weren't run on that search's states.", "correlated_methods": "CCSD(T) is unrestricted MP2 in the triple-zeta basis, plus the difference between CCSD(T) and MP2 in the double-zeta one, without its highest empty orbitals. For the pair it's the lowest over the configurations that are lowest in r²SCAN, ωB97M-V or MP2. A run with an amplitude over 0.6 has broken down, and isn't counted, for the pair or for an atom. CCSD(T) also needs the same Hartree–Fock determinant in both bases. So under 100 eV it isn't given where a jump in the difference between their MP2 correlation energies suggests otherwise, as at about 0.2% of points. MP2 and CCSD(T) correlate the outer 28 of the 58 electrons, and are given only at distances where a gap still lies between those and the rest. In MP2 tests of four heavy pairs that freeze shallow shells, that raised the repulsion by up to 4% at 20 to 110 eV, and by up to 16% at a few eV.", "formulas": "ZBL, Kr–C and Molière aren't calculations of this pair. They're the general screened Coulomb formulas that simulators of sputtering and implantation use, with the last two on Firsov's screening length, as in SDTrimSP's manual (Mutzke et al., report IPP 2019-02).", "numerical_checks": "A sample of 89 pairs was searched again, about twice as widely. Atoms with open d shells are the hardest to search, and there is one such atom in 39 of those pairs, and two in 14. Of the sample's 1845 distances, the second search was over 0.05 eV lower at 5 (at worst by 0.08 eV, for Mg–La at 2.2 Å, or 4% of its energy of 2.11 eV), and the first at 4 (at worst by 0.12 eV, for Br–Zr at 2 Å, or 7.1% of its energy of -1.67 eV). At 24 test geometries of 12 pairs, a much finer grid, exact integrals on the same density, and dropping fewer nearly dependent functions each moved r²SCAN's repulsion by at most 0.004 eV, and at most 0.7%.", "lab_check": "This sort of pair hasn't been checked against measurements, which we have only for pairs of noble gases. Pairs of noble gases missed our check against 26 curves of 14 pairs, which were fitted to the scattering of fast beams between 1954 and 1974, and mostly come from one review (Leonas, Sov. Phys. Usp. 15, 266 (1973)). At the middles of those curves, from 0.4 to 78 eV, r²SCAN's closest approach is off by a mean 5.4% (the mark was 5%, the signed mean is +3.7% and the worst 13%), CCSD(T)'s by 5.4% and the ZBL formula's by 9.7%. In its changes between pairs, of a mean 0.61 Å, r²SCAN is off by 21% (the mark was a third), with the right sign in 219 of the 222 over 0.1 Å.", "free_atoms_in_r²SCAN": {"Na": {"spin": 1, "highest_filled_level_eV": -3.11}, "Ag": {"spin": 1, "highest_filled_level_eV": -4.94}}, "energies_eV": [{"distance_Å": 0.2, "r²SCAN": 9481.2, "LDA": 9465.4, "PBE0": 9478.5, "ωB97M-V": 9482.2, "Hartree–Fock": 9490.7, "MP2": 9487.7, "CCSD(T)": 9487.9, "ZBL": 9416.3, "Kr–C": 9261.2, "Molière": 8989.1}, {"distance_Å": 0.25, "r²SCAN": 5823.2, "LDA": 5810.6, "PBE0": 5821.2, "ωB97M-V": 5824.1, "Hartree–Fock": 5829.7, "MP2": 5827.0, "CCSD(T)": 5827.1, "ZBL": 5826.8, "Kr–C": 5777.7, "Molière": 5725.9}, {"distance_Å": 0.3, "r²SCAN": 3816.2, "LDA": 3805.0, "PBE0": 3814.7, "ωB97M-V": 3817.1, "Hartree–Fock": 3822.1, "MP2": 3819.0, "CCSD(T)": 3819.1, "ZBL": 3814.9, "Kr–C": 3814.1, "Molière": 3894.8}, {"distance_Å": 0.35, "r²SCAN": 2648.0, "LDA": 2637.8, "PBE0": 2646.9, "ωB97M-V": 2649.0, "Hartree–Fock": 2654.7, "MP2": 2650.6, "CCSD(T)": 2650.9, "ZBL": 2604.3, "Kr–C": 2620.5, "Molière": 2773.4}, {"distance_Å": 0.4, "r²SCAN": 1906.1, "LDA": 1897.5, "PBE0": 1905.3, "ωB97M-V": 1907.2, "Hartree–Fock": 1912.3, "MP2": 1908.5, "CCSD(T)": 1908.7, "ZBL": 1836.9, "Kr–C": 1855.9, "Molière": 2040.5}, {"distance_Å": 0.45, "r²SCAN": 1381.7, "LDA": 1374.6, "PBE0": 1380.8, "ωB97M-V": 1382.5, "Hartree–Fock": 1385.9, "MP2": 1383.2, "CCSD(T)": 1383.1, "ZBL": 1330.3, "Kr–C": 1346.5, "Molière": 1537.5}, {"distance_Å": 0.5, "r²SCAN": 1010.8, "LDA": 1004.8, "PBE0": 1010.1, "ωB97M-V": 1011.4, "Hartree–Fock": 1013.6, "MP2": 1012.2, "CCSD(T)": 1011.6, "ZBL": 984.5, "Kr–C": 996.7, "Molière": 1179.2}, {"distance_Å": 0.6, "r²SCAN": 571.0, "LDA": 566.2, "PBE0": 570.5, "ωB97M-V": 571.3, "Hartree–Fock": 573.6, "MP2": 571.9, "CCSD(T)": 571.4, "ZBL": 567.5, "Kr–C": 573.2, "Molière": 720.2}, {"distance_Å": 0.7, "r²SCAN": 341.6, "LDA": 337.9, "PBE0": 341.3, "ωB97M-V": 342.1, "Hartree–Fock": 344.2, "MP2": 342.6, "CCSD(T)": 342.3, "ZBL": 344.6, "Kr–C": 346.8, "Molière": 455.1}, {"distance_Å": 0.8, "r²SCAN": 213.9, "LDA": 211.0, "PBE0": 213.7, "ωB97M-V": 214.4, "Hartree–Fock": 216.0, "MP2": 214.7, "CCSD(T)": 214.5, "ZBL": 217.5, "Kr–C": 218.1, "Molière": 294.3}, {"distance_Å": 0.9, "r²SCAN": 138.1, "LDA": 135.5, "PBE0": 137.9, "ωB97M-V": 138.5, "Hartree–Fock": 140.1, "MP2": 138.6, "CCSD(T)": 138.6, "ZBL": 141.4, "Kr–C": 141.3, "Molière": 193.6}, {"distance_Å": 1.0, "r²SCAN": 90.3, "LDA": 87.94, "PBE0": 90.32, "ωB97M-V": 90.8, "Hartree–Fock": 92.36, "MP2": 90.55, "CCSD(T)": 90.72, "ZBL": 94.17, "Kr–C": 93.67, "Molière": 128.9}, {"distance_Å": 1.1, "r²SCAN": 57.77, "LDA": 55.79, "PBE0": 57.88, "ωB97M-V": 58.29, "Hartree–Fock": 59.75, "MP2": 57.97, "CCSD(T)": 58.06, "ZBL": 64.01, "Kr–C": 63.21, "Molière": 86.78}, {"distance_Å": 1.2, "r²SCAN": 36.67, "LDA": 34.92, "PBE0": 36.84, "ωB97M-V": 37.06, "Hartree–Fock": 38.6, "MP2": 36.96, "CCSD(T)": 36.81, "ZBL": 44.28, "Kr–C": 43.25, "Molière": 58.89}, {"distance_Å": 1.3, "r²SCAN": 23.21, "LDA": 21.76, "PBE0": 23.4, "ωB97M-V": 23.51, "Hartree–Fock": 25.07, "MP2": 23.13, "CCSD(T)": 23.18, "ZBL": 31.12, "Kr–C": 29.93, "Molière": 40.24}, {"distance_Å": 1.4, "r²SCAN": 14.65, "LDA": 13.45, "PBE0": 14.87, "ωB97M-V": 14.91, "Hartree–Fock": 16.42, "MP2": 14.59, "CCSD(T)": 14.62, "ZBL": 22.19, "Kr–C": 20.89, "Molière": 27.67}, {"distance_Å": 1.5, "r²SCAN": 9.173, "LDA": 8.145, "PBE0": 9.409, "ωB97M-V": 9.4, "Hartree–Fock": 10.87, "MP2": 9.127, "CCSD(T)": 9.137, "ZBL": 16.04, "Kr–C": 14.69, "Molière": 19.12}, {"distance_Å": 1.6, "r²SCAN": 5.613, "LDA": 4.709, "PBE0": 5.852, "ωB97M-V": 5.81, "Hartree–Fock": 7.25, "MP2": 5.571, "CCSD(T)": 5.572, "ZBL": 11.73, "Kr–C": 10.38, "Molière": 13.27}, {"distance_Å": 1.8, "r²SCAN": 1.667, "LDA": 0.925, "PBE0": 1.896, "ωB97M-V": 1.815, "Hartree–Fock": 3.237, "MP2": 1.622, "CCSD(T)": 1.617, "ZBL": 6.494, "Kr–C": 5.267, "Molière": 6.465}, {"distance_Å": 2.0, "r²SCAN": -0.163, "LDA": -0.804, "PBE0": 0.044, "ωB97M-V": -0.057, "Hartree–Fock": 1.345, "MP2": -0.215, "CCSD(T)": -0.223, "ZBL": 3.736, "Kr–C": 2.71, "Molière": 3.189}, {"distance_Å": 2.2, "r²SCAN": -1.024, "LDA": -1.592, "PBE0": -0.843, "ωB97M-V": -0.954, "Hartree–Fock": 0.403, "MP2": -1.071, "CCSD(T)": -1.09, "ZBL": 2.218, "Kr–C": 1.41, "Molière": 1.589}], "closest_approach": {"about": "The turning point of a head-on collision with that energy in the centre-of-mass frame, by interpolating each method's energies.", "values": [{"energy_eV": 1, "distance_Å": {"r²SCAN": 1.857, "LDA": 1.794, "PBE0": 1.879, "ωB97M-V": 1.87, "Hartree–Fock": 2.056, "MP2": 1.852, "CCSD(T)": 1.852, "ZBL": 2.526, "Kr–C": 2.306, "Molière": 2.334}, "formulas'_errors_in_%_of_r²SCAN's_distance": {"ZBL": 36.0, "Kr–C": 24.2, "Molière": 25.7}, "of_the_methods_but_Hartree–Fock": {"spread_in_%_of_r²SCAN's_distance": 4.6, "against_ZBL": "all stop the atoms closer together"}}, {"energy_eV": 3, "distance_Å": {"r²SCAN": 1.713, "LDA": 1.671, "PBE0": 1.727, "ωB97M-V": 1.723, "Hartree–Fock": 1.818, "MP2": 1.711, "CCSD(T)": 1.711, "ZBL": 2.083, "Kr–C": 1.969, "Molière": 2.017}, "formulas'_errors_in_%_of_r²SCAN's_distance": {"ZBL": 21.6, "Kr–C": 14.9, "Molière": 17.7}, "of_the_methods_but_Hartree–Fock": {"spread_in_%_of_r²SCAN's_distance": 3.2, "against_ZBL": "all stop the atoms closer together"}}, {"energy_eV": 10, "distance_Å": {"r²SCAN": 1.482, "LDA": 1.46, "PBE0": 1.487, "ωB97M-V": 1.487, "Hartree–Fock": 1.521, "MP2": 1.481, "CCSD(T)": 1.481, "ZBL": 1.653, "Kr–C": 1.611, "Molière": 1.678}, "formulas'_errors_in_%_of_r²SCAN's_distance": {"ZBL": 11.5, "Kr–C": 8.7, "Molière": 13.3}, "of_the_methods_but_Hartree–Fock": {"spread_in_%_of_r²SCAN's_distance": 1.8, "against_ZBL": "all stop the atoms closer together"}}, {"energy_eV": 30, "distance_Å": {"r²SCAN": 1.244, "LDA": 1.232, "PBE0": 1.245, "ωB97M-V": 1.246, "Hartree–Fock": 1.258, "MP2": 1.245, "CCSD(T)": 1.244, "ZBL": 1.311, "Kr–C": 1.299, "Molière": 1.378}, "formulas'_errors_in_%_of_r²SCAN's_distance": {"ZBL": 5.4, "Kr–C": 4.5, "Molière": 10.8}, "of_the_methods_but_Hartree–Fock": {"spread_in_%_of_r²SCAN's_distance": 1.1, "against_ZBL": "all stop the atoms closer together"}}, {"energy_eV": 100, "distance_Å": {"r²SCAN": 0.976, "LDA": 0.971, "PBE0": 0.976, "ωB97M-V": 0.977, "Hartree–Fock": 0.981, "MP2": 0.977, "CCSD(T)": 0.977, "ZBL": 0.985, "Kr–C": 0.984, "Molière": 1.064}, "formulas'_errors_in_%_of_r²SCAN's_distance": {"ZBL": 0.9, "Kr–C": 0.8, "Molière": 9.0}, "of_the_methods_but_Hartree–Fock": {"spread_in_%_of_r²SCAN's_distance": 0.7, "against_ZBL": "all stop the atoms closer together"}}, {"energy_eV": 300, "distance_Å": {"r²SCAN": 0.727, "LDA": 0.725, "PBE0": 0.727, "ωB97M-V": 0.727, "Hartree–Fock": 0.729, "MP2": 0.728, "CCSD(T)": 0.727, "ZBL": 0.729, "Kr–C": 0.73, "Molière": 0.796}, "formulas'_errors_in_%_of_r²SCAN's_distance": {"ZBL": 0.3, "Kr–C": 0.5, "Molière": 9.4}, "of_the_methods_but_Hartree–Fock": {"spread_in_%_of_r²SCAN's_distance": 0.4, "against_ZBL": "all stop the atoms closer together"}}, {"energy_eV": 1000, "distance_Å": {"r²SCAN": 0.502, "LDA": 0.501, "PBE0": 0.502, "ωB97M-V": 0.502, "Hartree–Fock": 0.502, "MP2": 0.502, "CCSD(T)": 0.502, "ZBL": 0.4973, "Kr–C": 0.4994, "Molière": 0.532}, "formulas'_errors_in_%_of_r²SCAN's_distance": {"ZBL": -0.9, "Kr–C": -0.5, "Molière": 6.1}, "of_the_methods_but_Hartree–Fock": {"spread_in_%_of_r²SCAN's_distance": 0.2, "against_ZBL": "all stop the atoms farther apart"}}, {"energy_eV": 3000, "distance_Å": {"r²SCAN": 0.3322, "LDA": 0.3317, "PBE0": 0.3322, "ωB97M-V": 0.3323, "Hartree–Fock": 0.3325, "MP2": 0.3324, "CCSD(T)": 0.3324, "ZBL": 0.3309, "Kr–C": 0.3315, "Molière": 0.3379}, "formulas'_errors_in_%_of_r²SCAN's_distance": {"ZBL": -0.4, "Kr–C": -0.2, "Molière": 1.7}, "of_the_methods_but_Hartree–Fock": {"spread_in_%_of_r²SCAN's_distance": 0.2, "against_ZBL": "all stop the atoms farther apart"}}]}, "momentum_transfer_cross_section": {"about": "The classical scattering integral of 1 − cos θ over the impact area, at that energy in the centre-of-mass frame, by our own quadrature. A calculated curve counts only where it's positive, so the pair's attraction is left out. The nuclear stopping is the energy that the moving atom loses to one at rest, integrated over the impact area, and so is that area times half its loss in a head-on collision. It's for the elements' mean masses, and leaves out electronic stopping.", "values": [{"energy_eV": 100, "area_Å²": {"r²SCAN": 3.52, "LDA": 3.48, "PBE0": 3.52, "ωB97M-V": 3.53, "Hartree–Fock": 3.55, "MP2": 3.53, "CCSD(T)": 3.53, "ZBL": 3.64, "Kr–C": 3.63, "Molière": 4.19}, "formulas'_errors_in_%_of_r²SCAN's_area": {"ZBL": 3.4, "Kr–C": 3.1, "Molière": 19.1}, "nuclear_stopping": {"Na on Ag": {"energy_in_the_laboratory_eV": 121, "eV_Å²": {"r²SCAN": 124.0, "ZBL": 128.0}}, "Ag on Na": {"energy_in_the_laboratory_eV": 569, "eV_Å²": {"r²SCAN": 580.0, "ZBL": 600.0}}}}, {"energy_eV": 300, "area_Å²": {"r²SCAN": 2.06, "LDA": 2.05, "PBE0": 2.06, "ωB97M-V": 2.07, "Hartree–Fock": 2.07, "MP2": 2.07, "CCSD(T)": 2.07, "ZBL": 2.07, "Kr–C": 2.07, "Molière": 2.46}, "formulas'_errors_in_%_of_r²SCAN's_area": {"ZBL": 0.2, "Kr–C": 0.5, "Molière": 19.0}, "nuclear_stopping": {"Na on Ag": {"energy_in_the_laboratory_eV": 364, "eV_Å²": {"r²SCAN": 217.0, "ZBL": 218.0}}, "Ag on Na": {"energy_in_the_laboratory_eV": 1708, "eV_Å²": {"r²SCAN": 1020.0, "ZBL": 1020.0}}}}, {"energy_eV": 1000, "area_Å²": {"r²SCAN": 1.02, "LDA": 1.01, "PBE0": 1.02, "ωB97M-V": 1.02, "Hartree–Fock": 1.02, "MP2": 1.02, "CCSD(T)": 1.02, "ZBL": 1.01, "Kr–C": 1.01, "Molière": 1.18}, "formulas'_errors_in_%_of_r²SCAN's_area": {"ZBL": -1.0, "Kr–C": -0.2, "Molière": 16.5}, "nuclear_stopping": {"Na on Ag": {"energy_in_the_laboratory_eV": 1213, "eV_Å²": {"r²SCAN": 357.0, "ZBL": 354.0}}, "Ag on Na": {"energy_in_the_laboratory_eV": 5692, "eV_Å²": {"r²SCAN": 1680.0, "ZBL": 1660.0}}}}, {"energy_eV": 3000, "area_Å²": {"r²SCAN": 0.482, "LDA": 0.48, "PBE0": 0.481, "ωB97M-V": 0.482, "Hartree–Fock": 0.482, "MP2": 0.482, "CCSD(T)": 0.482, "ZBL": 0.471, "Kr–C": 0.474, "Molière": 0.517}, "formulas'_errors_in_%_of_r²SCAN's_area": {"ZBL": -2.3, "Kr–C": -1.5, "Molière": 7.5}, "nuclear_stopping": {"Na on Ag": {"energy_in_the_laboratory_eV": 3639, "eV_Å²": {"r²SCAN": 508.0, "ZBL": 496.0}}, "Ag on Na": {"energy_in_the_laboratory_eV": 17076, "eV_Å²": {"r²SCAN": 2380.0, "ZBL": 2330.0}}}}]}, "electronic_states": {"about": "In r²SCAN. The screening is the energy as a share of the bare nuclei's repulsion. The spin is the excess of electrons with one spin over those with the other, or 2S. Where S² is well over S(S + 1), the determinant mixes several spin states, and its spin needn't be the true ground state's. Other methods' spins are given where their lowest configuration's differs. A dipole is positive if the second atom's end is. The next configuration's energy is over the lowest's, and is given only where one that was run lies within 1 eV. It has to differ in its numbers of σ, π, δ or φ electrons, or of doubly filled orbitals.", "values": [{"distance_Å": 0.2, "screening": 0.255, "electrons": "24 σ, 26 π, 8 δ", "spin": 2, "S²": 2.02, "highest_filled_level_eV": -5.51, "dipole_D": -2.25, "next_configuration_eV": 0.95, "starts_tried": 9}, {"distance_Å": 0.25, "screening": 0.196, "electrons": "24 σ, 26 π, 8 δ", "spin": 2, "S²": 2.02, "highest_filled_level_eV": -5.34, "dipole_D": -2.91, "next_configuration_eV": 0.83, "starts_tried": 10}, {"distance_Å": 0.3, "screening": 0.154, "electrons": "24 σ, 26 π, 8 δ", "spin": 2, "S²": 2.01, "highest_filled_level_eV": -5.23, "dipole_D": -3.39, "next_configuration_eV": 0.76, "starts_tried": 11}, {"distance_Å": 0.35, "screening": 0.124, "electrons": "24 σ, 26 π, 8 δ", "spin": 2, "S²": 2.01, "highest_filled_level_eV": -5.09, "dipole_D": -3.98, "next_configuration_eV": 0.81, "starts_tried": 14}, {"distance_Å": 0.4, "screening": 0.102, "electrons": "24 σ, 26 π, 8 δ", "spin": 2, "S²": 2.2, "highest_filled_level_eV": -4.9, "dipole_D": -1.89, "next_configuration_eV": 0.03, "starts_tried": 15}, {"distance_Å": 0.45, "screening": 0.0835, "electrons": "25 σ, 25 π, 8 δ", "spin": 2, "S²": 2.01, "highest_filled_level_eV": -5.07, "dipole_D": 0.96, "next_configuration_eV": 0.31, "starts_tried": 13}, {"distance_Å": 0.5, "screening": 0.0679, "electrons": "24 σ, 26 π, 8 δ", "spin": 2, "S²": 2.08, "highest_filled_level_eV": -5.49, "dipole_D": 0.45, "next_configuration_eV": 0.57, "starts_tried": 11}, {"distance_Å": 0.6, "screening": 0.046, "electrons": "24 σ, 26 π, 8 δ", "spin": 2, "S²": 2.02, "highest_filled_level_eV": -6.31, "dipole_D": -0.22, "starts_tried": 14}, {"distance_Å": 0.7, "screening": 0.0321, "electrons": "24 σ, 26 π, 8 δ", "spin": 2, "S²": 2.07, "highest_filled_level_eV": -5.0, "dipole_D": -0.83, "starts_tried": 10}, {"distance_Å": 0.8, "screening": 0.023, "electrons": "24 σ, 26 π, 8 δ", "spin": 2, "S²": 2.05, "highest_filled_level_eV": -4.3, "dipole_D": -0.68, "next_configuration_eV": 0.95, "starts_tried": 11}, {"distance_Å": 0.9, "screening": 0.0167, "electrons": "24 σ, 26 π, 8 δ", "spin": 2, "S²": 2.02, "highest_filled_level_eV": -3.75, "dipole_D": -0.48, "next_configuration_eV": 0.52, "starts_tried": 12}, {"distance_Å": 1.0, "screening": 0.0121, "electrons": "25 σ, 25 π, 8 δ", "spin": 2, "S²": 2.0, "highest_filled_level_eV": -3.37, "dipole_D": -1.68, "next_configuration_eV": 0.05, "starts_tried": 12}, {"distance_Å": 1.1, "screening": 0.00854, "electrons": "26 σ, 24 π, 8 δ", "spin": 0, "S²": 0.7, "highest_filled_level_eV": -3.31, "dipole_D": -0.15, "spin_in_other_methods": {"Hartree–Fock": 2}, "next_configuration_eV": 0.24, "starts_tried": 10}, {"distance_Å": 1.2, "screening": 0.00591, "electrons": "26 σ, 24 π, 8 δ", "spin": 0, "S²": 0.33, "highest_filled_level_eV": -3.54, "dipole_D": -1.53, "next_configuration_eV": 0.75, "starts_tried": 8}, {"distance_Å": 1.3, "screening": 0.00405, "electrons": "26 σ, 24 π, 8 δ", "spin": 0, "S²": 0.0, "highest_filled_level_eV": -3.82, "dipole_D": -2.75, "starts_tried": 8}, {"distance_Å": 1.4, "screening": 0.00275, "electrons": "26 σ, 24 π, 8 δ", "spin": 0, "S²": 0.0, "highest_filled_level_eV": -4.05, "dipole_D": -3.1, "starts_tried": 8}, {"distance_Å": 1.5, "screening": 0.00185, "electrons": "26 σ, 24 π, 8 δ", "spin": 0, "S²": 0.0, "highest_filled_level_eV": -4.2, "dipole_D": -3.35, "starts_tried": 8}, {"distance_Å": 1.6, "screening": 0.00121, "electrons": "26 σ, 24 π, 8 δ", "spin": 0, "S²": 0.0, "highest_filled_level_eV": -4.29, "dipole_D": -3.55, "starts_tried": 8}, {"distance_Å": 1.8, "screening": 0.000403, "electrons": "26 σ, 24 π, 8 δ", "spin": 0, "S²": 0.0, "highest_filled_level_eV": -4.33, "dipole_D": -3.89, "starts_tried": 8}, {"distance_Å": 2.0, "screening": -4.37e-05, "electrons": "26 σ, 24 π, 8 δ", "spin": 0, "S²": 0.0, "highest_filled_level_eV": -4.27, "dipole_D": -4.23, "starts_tried": 8}, {"distance_Å": 2.2, "screening": -0.000303, "electrons": "26 σ, 24 π, 8 δ", "spin": 0, "S²": 0.0, "highest_filled_level_eV": -4.19, "dipole_D": -4.59, "starts_tried": 8}]}, "convergence_with_the_basis": [{"distance_Å": 0.35, "r²SCAN_eV": {"double_zeta": 2676.9, "triple_zeta": 2648.0, "quadruple_zeta": 2644.9}, "triple_over_quadruple_in_%": 0.1}, {"distance_Å": 0.7, "r²SCAN_eV": {"double_zeta": 345.2, "triple_zeta": 341.6, "quadruple_zeta": 341.0}, "triple_over_quadruple_in_%": 0.2}, {"distance_Å": 1.2, "r²SCAN_eV": {"double_zeta": 36.93, "triple_zeta": 36.67, "quadruple_zeta": 36.63}, "triple_over_quadruple_in_%": 0.1}, {"distance_Å": 1.8, "r²SCAN_eV": {"double_zeta": 1.679, "triple_zeta": 1.667, "quadruple_zeta": 1.663}, "triple_over_quadruple_in_%": 0.3}], "against_VASP": {"about": "How close VASP's PAW files can come. These are other runs than those above: r²SCAN without spin and with Fermi smearing of 0.3 eV, for the pair and its atoms, so that both codes treat spin and occupations alike. The values are free energies. VASP had its PBE-made files, a cubic box of 11 Å and the stated cutoff. Its error is against PySCF with all electrons, and includes those of its frozen cores, its overlapping spheres, its cutoff and its box, and that of PySCF's basis. The box's reached 3.5% in tests with Cs, at 3 eV. VASP's error is given as a percentage only where the all-electron repulsion is over 3 eV. A null is a run that didn't converge or finish, as VASP's may not where its spheres overlap far.", "values": [{"distance_Å": 0.8, "all_electrons_eV": 214.3, "VASP_eV": {"Na and Ag at 400 eV": -9.251, "Na_pv and Ag_pv at 400 eV": 153.6, "Na_sv_GW and Ag_sv_GW at 900 eV": 307.4}, "error_in_%": {"Na and Ag at 400 eV": -104.3, "Na_pv and Ag_pv at 400 eV": -28.3, "Na_sv_GW and Ag_sv_GW at 900 eV": 43.5}}, {"distance_Å": 0.9, "all_electrons_eV": 138.2, "VASP_eV": {"Na and Ag at 400 eV": -6.6, "Na_pv and Ag_pv at 400 eV": 83.85, "Na_sv_GW and Ag_sv_GW at 900 eV": 177.9}, "error_in_%": {"Na and Ag at 400 eV": -104.8, "Na_pv and Ag_pv at 400 eV": -39.3, "Na_sv_GW and Ag_sv_GW at 900 eV": 28.7}}, {"distance_Å": 1.0, "all_electrons_eV": 90.07, "VASP_eV": {"Na and Ag at 400 eV": -2.272, "Na_pv and Ag_pv at 400 eV": 48.46, "Na_sv_GW and Ag_sv_GW at 900 eV": 104.2}, "error_in_%": {"Na and Ag at 400 eV": -102.5, "Na_pv and Ag_pv at 400 eV": -46.2, "Na_sv_GW and Ag_sv_GW at 900 eV": 15.7}}, {"distance_Å": 1.1, "all_electrons_eV": 57.8, "VASP_eV": {"Na and Ag at 400 eV": 1.945, "Na_pv and Ag_pv at 400 eV": 31.19, "Na_sv_GW and Ag_sv_GW at 900 eV": 62.52}, "error_in_%": {"Na and Ag at 400 eV": -96.6, "Na_pv and Ag_pv at 400 eV": -46.0, "Na_sv_GW and Ag_sv_GW at 900 eV": 8.2}}, {"distance_Å": 1.2, "all_electrons_eV": 36.7, "VASP_eV": {"Na and Ag at 400 eV": 4.816, "Na_pv and Ag_pv at 400 eV": 22.32, "Na_sv_GW and Ag_sv_GW at 900 eV": 38.59}, "error_in_%": {"Na and Ag at 400 eV": -86.9, "Na_pv and Ag_pv at 400 eV": -39.2, "Na_sv_GW and Ag_sv_GW at 900 eV": 5.1}}, {"distance_Å": 1.3, "all_electrons_eV": 23.27, "VASP_eV": {"Na and Ag at 400 eV": 6.003, "Na_pv and Ag_pv at 400 eV": 16.81, "Na_sv_GW and Ag_sv_GW at 900 eV": 24.34}, "error_in_%": {"Na and Ag at 400 eV": -74.2, "Na_pv and Ag_pv at 400 eV": -27.8, "Na_sv_GW and Ag_sv_GW at 900 eV": 4.6}}, {"distance_Å": 1.4, "all_electrons_eV": 14.74, "VASP_eV": {"Na and Ag at 400 eV": 5.867, "Na_pv and Ag_pv at 400 eV": 12.51, "Na_sv_GW and Ag_sv_GW at 900 eV": 15.49}, "error_in_%": {"Na and Ag at 400 eV": -60.2, "Na_pv and Ag_pv at 400 eV": -15.1, "Na_sv_GW and Ag_sv_GW at 900 eV": 5.1}}, {"distance_Å": 1.5, "all_electrons_eV": 9.27, "VASP_eV": {"Na and Ag at 400 eV": 4.944, "Na_pv and Ag_pv at 400 eV": 8.844, "Na_sv_GW and Ag_sv_GW at 900 eV": 9.842}, "error_in_%": {"Na and Ag at 400 eV": -46.7, "Na_pv and Ag_pv at 400 eV": -4.6, "Na_sv_GW and Ag_sv_GW at 900 eV": 6.2}}, {"distance_Å": 1.6, "all_electrons_eV": 5.714, "VASP_eV": {"Na and Ag at 400 eV": 3.69, "Na_pv and Ag_pv at 400 eV": 5.816, "Na_sv_GW and Ag_sv_GW at 900 eV": 6.143}, "error_in_%": {"Na and Ag at 400 eV": -35.4, "Na_pv and Ag_pv at 400 eV": 1.8, "Na_sv_GW and Ag_sv_GW at 900 eV": 7.5}}, {"distance_Å": 1.8, "all_electrons_eV": 1.771, "VASP_eV": {"Na and Ag at 400 eV": 1.329, "Na_pv and Ag_pv at 400 eV": 1.858, "Na_sv_GW and Ag_sv_GW at 900 eV": 1.993}}, {"distance_Å": 2.0, "all_electrons_eV": -0.06, "VASP_eV": {"Na and Ag at 400 eV": -0.184, "Na_pv and Ag_pv at 400 eV": -0.039, "Na_sv_GW and Ag_sv_GW at 900 eV": 0.045}}]}, "run_times": ["a free atom's levels in PySCF, in r²SCAN and then Hartree–Fock, to choose its frozen core, 2 runs (1 atoms): 3 to 4 s each on 16 vCPUs (AMD EPYC).", "all-electron runs of a free atom in PySCF: a search of its configurations in r²SCAN, and then LDA, PBE0, ωB97M-V, Hartree–Fock, MP2 and CCSD(T), 2 runs (1 atoms): 14 to 135 s each on 16 vCPUs (AMD EPYC).", "all-electron runs of the pair at each distance in PySCF: a search of its configurations in r²SCAN, and then LDA, PBE0, ωB97M-V, Hartree–Fock, MP2 and CCSD(T) (2 atoms): 1,461 s on 32 vCPUs (Intel Xeon).", "a search of the pair's configurations, in all-electron Hartree–Fock in PySCF (2 atoms): 306 s on 16 vCPUs (AMD EPYC).", "all-electron runs of a free atom in PySCF, from each high-spin filling of its s and d orbitals: r²SCAN, LDA, PBE0, ωB97M-V, Hartree–Fock, MP2 and CCSD(T) (1 atoms): 34 s on 16 vCPUs (AMD EPYC).", "all-electron r²SCAN single points without spin in PySCF, of the pair and its atoms (2 atoms): 73 s on 16 vCPUs (AMD EPYC)."]}